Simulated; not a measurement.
{"formula": "SrMg2Sn4", "space_group": "C2/c", "property": "relaxed structure and formation energy", "method": {"name": "r²SCAN", "program": "dft", "known_error": "On alloys and other crystals with few anions or none in our tests, it missed measured formation enthalpies by 0.05 eV per atom and volumes by 1.5% on average. Its competing phases and elements may have used any of our builds. Put on one zero, their energies agreed within 0.13 meV per atom in nine of ten, but about one magnetic run in fifty ended in another state."}, "notes": ["A learned potential took the relaxation's first steps, and DFT finished it. No distortion of lower symmetry was looked for, except any that an order of spins or orbitals brings, so the crystal may be unstable against one.", "The values with spin–orbit coupling rest on a further run, with no atom moved. All the others leave it out.", "The hull is built from a list of measured and predicted phases of these elements, in the same method. Most of those were relaxed by a learned potential and then loosely by DFT, which in a few left the potential's cell as it was.", "The states at the Fermi level are averaged over about 0.1 eV.", "A label such as Sn1 counts that element's sites, in the structure's order.", "The formation energy is relative to fcc Sr (ferromagnetic in r²SCAN, unlike the real metal; the moments lower that metal by about 8 meV per Sr atom), hcp Mg and grey Sn.", "Our list of phases has no other structure of this formula, so none was compared.", "r²SCAN puts grey tin, the reference for Sn, about 0.1 eV per atom too far below white tin, the metal (against the real difference in Mehl et al., arXiv:2010.07168). So a metal's formation energy can be about 0.1 eV too high for each Sn atom, as our fit to measured intermetallics also finds, with a wide scatter. That changes its energy above the hull only where elemental Sn is a competing phase."], "values": {"formation_energy_eV_per_atom": -0.28, "energy_above_hull_meV_per_atom": 90, "cohesive_energy_eV_per_atom": 2.89, "band_gap_eV": 0.0, "states_at_fermi_level_per_eV_per_atom": 0.39, "unenhanced_sommerfeld_coefficient_mJ_per_K2_per_mol_of_atoms": 0.93, "density_g_per_cm3": 5.28, "volume_Å3_per_atom": 27.46, "magnetic_order": "none", "formation_energy_with_spin_orbit_eV_per_atom": -0.28, "band_gap_with_spin_orbit_eV": 0.0, "states_at_fermi_level_with_spin_orbit_per_eV_per_atom": 0.39, "dimensions_of_bonding": 3, "is_polar": false, "nearest_neighbours_Å": {"Mg–Sn": 2.97, "Sn–Sn": 2.99, "Sr–Sn": 3.39}, "neighbours": {"Sr": "12 Sn at 3.39 to 4.04 Å and 2 Mg at 3.60 Å", "Mg": "6 Sn at 2.97 to 3.17 Å, 1 Mg at 3.52 Å and 1 Sr at 3.60 Å", "Sn1": "3 Sn (1 at 2.99, 1 at 3.00 and 1 at 3.06 Å), 2 Mg at 3.01 and 3.17 Å and 4 Sr at 3.51 to 4.04 Å [1 more Mg at 3.89 Å]", "Sn2": "4 Mg (1 at 2.97, 1 at 3.03 and 2 at 3.16 Å), 5 Sn (2 at 2.99 to 3.06 and 3 at 3.56 to 3.70 Å) and 2 Sr at 3.39 and 3.89 Å [1 more Mg at 3.87 Å]"}, "lowest_mixture_of_other_formulas": [{"formula": "Mg2Sn", "space_group": "Fm-3m", "share_of_atoms": 0.429, "formation_energy_eV_per_atom": -0.26, "structure_is_from": "the Materials Project"}, {"formula": "SrSn2", "space_group": "P6_3mc", "share_of_atoms": 0.429, "formation_energy_eV_per_atom": -0.604, "structure_is_by_analogy": true}, {"formula": "Sn", "share_of_atoms": 0.143}], "energy_above_that_mixture_meV_per_atom": 90}, "structure": {"cell": {"a": 17.158, "b": 6.515, "c": 6.889, "beta": 93.15}, "sites": [["Sr", "4e", 0, 0.212, 0.25], ["Mg", "8f", 0.1969, 0.3731, 0.1783], ["Sn", "8f", 0.086, 0.3007, 0.8012], ["Sn", "8f", 0.1673, 0.0678, 0.498]], "relaxed_in": "r²SCAN", "before_relaxation": {"source": "a calculated one, made by putting other elements into a structure from the Materials Project or the Crystallography Open Database and relaxing it with the learned potential PET-OMat", "space_group": "C2/c", "cell": {"a": 17.545, "b": 6.485, "c": 6.931, "beta": 93.52}, "sites": [["Sr", "4e", 0, 0.2067, 0.25], ["Mg", "8f", 0.1978, 0.3787, 0.1748], ["Sn", "8f", 0.0857, 0.3058, 0.8059], ["Sn", "8f", 0.1685, 0.0694, 0.5057]]}}, "notes_on_the_results": {"notes": ["No moments survive from a start with parallel spins."]}, "run_times": {"relaxation_and_ground_state": ["The learned potential PET-MAD, first guess at the structure, which DFT may not use (14 atoms): 16 s on 4 vCPUs (Intel Xeon).", "r²SCAN single point, 2 runs (14 atoms): 15 s (100 k-points, light settings) and 31 s (30 k-points, spin-polarised) on 4 vCPUs (AMD EPYC).", "r²SCAN single point, 2 runs (14 atoms): 11 s (100 k-points, spin-polarised, light settings) and 15 s (240 k-points) on 16 vCPUs (AMD EPYC).", "r²SCAN relaxation, 2 runs (14 atoms): 26 s (120 k-points, 9 steps) and 40 s (240 k-points, 8 steps) on 16 vCPUs (AMD EPYC).", "r²SCAN single point with band energies (14 atoms, 120 k-points, bands at 180 k-points): 25 s on 16 vCPUs (AMD EPYC).", "r²SCAN single point with density of states (14 atoms, 50 k-points, 400-point k-mesh for the density of states): 14 s on 16 vCPUs (AMD EPYC).", "r²SCAN+SOC single point with density of states (14 atoms, 50 k-points, 400-point k-mesh for the density of states): 53 s on 16 vCPUs (AMD EPYC).", "Together these used 53 vCPU-minutes."]}}